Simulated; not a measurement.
{"material": "Au(001) on O-ended PtCoO₂(0001) (delafossite structure)", "family": "metal films on metallic oxides", "design": {"metal": "Au(001)", "substrate": "PtCoO2(0001):O"}, "interface": "Au(001) on O-ended PtCoO₂(0001) (delafossite structure)", "metal_structure": "fcc", "model": "A clean film on a clean face, at 0 K. It is strained to a common cell with at least six of its atoms to a layer, and never to a smaller one or a multiple of that, even where the two lattices match, so it usually meets the face at many different sites. The work of adhesion is the work to part them, or twice the metal's surface energy if that is less. The contact angle follows from it by the Young–Dupré equation.", "method": "r²SCAN+rVV10 with PAW at 450 eV, in the DFT code. The learned potential PET-MAD searched for the face's reconstruction and the film's placing, and DFT relaxed the lowest that it found, with the ceramic's lower half held and the film's outer layers rigid. There is no dipole correction. Each material's crystal and surface energy, and an insulator's band edges, were calculated once beforehand, and aren't among this design's timed runs.", "check_against_measurements": {"summary": "No measurement of wetting was found for these crystals, so the values are unchecked. On insulating oxides and halides, the same method's changes were 0.73 J/m² off, against 0.84 for predicting none.", "properties": {}}, "warnings": ["This face's ending names its highest atoms, or an ionic crystal's highest cation, which needn't make up its whole outer plane."], "caution": "Some of these results are doubtful; see the notes after them.", "work_of_adhesion_J_per_m2": 1.94, "work_to_part_J_per_m2": 1.94, "work_to_part_before_sides_relax_J_per_m2": 2.1, "work_to_part_by_PET_MAD_J_per_m2": 0.91, "given_back_as_sides_relax_J_per_m2": {"film": 0.02, "ceramic": 0.14}, "contact_angle_degrees": 67, "metal_surface_energy_J_per_m2": 1.39, "ceramic_surface_energy_mean_of_both_faces_J_per_m2": 2.87, "first_layer_above_highest_ceramic_atom_angstrom": 2.16, "first_layer_to_nearest_ceramic_atom": {"Au–Pt": {"least_angstrom": 6.09, "mean_angstrom": 6.18, "film_atoms": 10, "film_atoms_near_the_least": 10, "near_means_within_angstrom": 0.35}, "Au–O": {"least_angstrom": 2.2, "mean_angstrom": 2.35, "film_atoms": 10, "film_atoms_near_the_least": 10, "near_means_within_angstrom": 0.35}, "Au–Co": {"least_angstrom": 3.16, "mean_angstrom": 3.31, "film_atoms": 10, "film_atoms_near_the_least": 10, "near_means_within_angstrom": 0.35}}, "in_the_top_angstrom_of_a_cell_of_the_bare_face": "1 O and 1 Co", "area_angstrom2": 82.1, "film_principal_strains": [0.0419, -0.0622], "angle_as_laid_between_film_shortest_in_plane_bond_and_face_shortest_repeat_degrees": 15.3, "k_mesh": [3, 3, 1], "crystals": ["PtCoO₂ is indexed in R-3m, with a = 2.811 Å, c = 17.763 Å, as DFT relaxed it. It started from the Materials Project's entry mp-19210, which PET-MAD relaxed first."], "structure_relaxed_by_PET_MAD": {"cell_angstrom": [[-8.434, 0.0, 0.0], [2.811, -9.739, 0.0], [0.0, 0.0, 29.401]], "elements": ["Pt", "Pt", "Pt", "Pt", "Pt", "Pt", "Pt", "Pt", "Pt", "Pt", "Pt", "Pt", "O", "O", "O", "O", "O", "O", "O", "O", "O", "O", "O", "O", "Co", "Co", "Co", "Co", "Co", "Co", "Co", "Co", "Co", "Co", "Co", "Co", "O", "O", "O", "O", "O", "O", "O", "O", "O", "O", "O", "O", "Pt", "Pt", "Pt", "Pt", "Pt", "Pt", "Pt", "Pt", "Pt", "Pt", "Pt", "Pt", "O", "O", "O", "O", "O", "O", "O", "O", "O", "O", "O", "O", "Co", "Co", "Co", "Co", "Co", "Co", "Co", "Co", "Co", "Co", "Co", "Co", "O", "O", "O", "O", "O", "O", "O", "O", "O", "O", "O", "O", "Au", "Au", "Au", "Au", "Au", "Au", "Au", "Au", "Au", "Au", "Au", "Au", "Au", "Au", "Au", "Au", "Au", "Au", "Au", "Au", "Au", "Au", "Au", "Au", "Au", "Au", "Au", "Au", "Au", "Au", "Au", "Au", "Au", "Au", "Au", "Au", "Au", "Au", "Au", "Au"], "positions_angstrom": [[-2.809, -6.499, 5.5], [-4.215, -4.064, 5.5], [-5.621, -1.63, 5.5], [0.002, -6.499, 5.5], [-1.404, -4.064, 5.5], [-2.809, -1.63, 5.5], [-1.404, -8.934, 5.5], [-5.621, -6.499, 5.5], [-7.026, -4.064, 5.5], [0.002, -1.63, 5.5], [1.408, -8.934, 5.5], [-4.215, -8.934, 5.5], [-2.811, -6.492, 7.541], [-4.216, -4.057, 7.541], [-5.622, -1.623, 7.541], [0.001, -6.492, 7.541], [-1.405, -4.057, 7.541], [-2.811, -1.623, 7.541], [-1.405, -8.927, 7.541], [-5.622, -6.492, 7.541], [-7.028, -4.057, 7.541], [0.001, -1.623, 7.541], [1.406, -8.927, 7.541], [-4.216, -8.927, 7.541], [-4.216, -7.304, 8.509], [-5.622, -4.869, 8.509], [-7.028, -2.434, 8.509], [-1.405, -7.304, 8.509], [-2.811, -4.869, 8.509], [-4.216, -2.434, 8.509], [-2.811, -9.738, 8.509], [1.406, -7.304, 8.509], [0.001, -4.869, 8.509], [-1.405, -2.434, 8.509], [0.001, -9.738, 8.509], [-5.622, -9.738, 8.509], [-4.217, -5.681, 9.483], [-5.623, -3.246, 9.483], [-7.028, -0.812, 9.483], [-1.406, -5.681, 9.483], [-2.811, -3.246, 9.483], [-4.217, -0.812, 9.483], [-2.811, -8.116, 9.483], [1.406, -5.681, 9.483], [0.0, -3.246, 9.483], [-1.406, -0.812, 9.483], [0.0, -8.116, 9.483], [-5.623, -8.116, 9.483], [-4.221, -5.689, 11.488], [-5.629, -3.253, 11.487], [-7.037, -0.822, 11.495], [-1.411, -5.686, 11.492], [-2.814, -3.245, 11.486], [-4.222, -0.81, 11.488], [-2.821, -8.127, 11.493], [1.403, -5.685, 11.495], [-0.004, -3.252, 11.494], [-1.408, -0.811, 11.494], [-0.003, -8.113, 11.496], [-5.624, -8.124, 11.496], [-4.221, -5.694, 13.465], [-5.63, -3.255, 13.466], [-7.042, -0.831, 13.482], [-1.412, -5.686, 13.473], [-2.814, -3.238, 13.462], [-4.222, -0.802, 13.467], [-2.828, -8.134, 13.477], [1.407, -5.686, 13.482], [-0.002, -3.255, 13.479], [-1.404, -0.807, 13.48], [0.0, -8.103, 13.483], [-5.619, -8.132, 13.485], [-2.823, -6.501, 14.448], [-4.215, -4.06, 14.433], [-5.616, -1.633, 14.442], [-0.008, -6.487, 14.47], [-1.427, -4.06, 14.447], [-2.825, -1.614, 14.447], [-1.411, -8.923, 14.457], [-5.616, -6.503, 14.458], [-7.023, -4.066, 14.458], [-0.015, -1.638, 14.465], [1.398, -8.926, 14.468], [-4.221, -8.95, 14.47], [-4.216, -7.335, 15.41], [-5.596, -4.875, 15.402], [-7.013, -2.451, 15.402], [-1.421, -7.291, 15.41], [-2.826, -4.878, 15.387], [-4.209, -2.436, 15.386], [-2.781, -9.77, 15.412], [1.41, -7.284, 15.419], [-0.018, -4.852, 15.403], [-1.454, -2.449, 15.408], [-0.011, -9.71, 15.408], [-5.654, -9.772, 15.424], [-6.122, -10.349, 17.632], [-6.511, -6.594, 17.646], [-8.428, -8.576, 17.697], [-10.462, -10.403, 17.617], [-6.767, -2.616, 17.595], [-8.663, -4.61, 17.598], [-10.584, -6.56, 17.634], [-4.2, -8.366, 17.686], [-10.906, -2.621, 17.581], [-4.511, -4.621, 17.591], [-4.058, -10.422, 19.721], [-4.353, -6.485, 19.738], [-6.304, -8.478, 19.77], [-8.254, -10.472, 19.725], [-4.61, -2.634, 19.646], [-6.586, -4.564, 19.69], [-8.553, -6.527, 19.739], [-10.524, -8.48, 19.748], [-8.83, -2.645, 19.686], [-10.808, -4.578, 19.657], [-6.16, -10.42, 21.851], [-6.441, -6.524, 21.851], [-8.409, -8.472, 21.851], [-10.377, -10.42, 21.851], [-6.722, -2.629, 21.851], [-8.69, -4.576, 21.851], [-10.658, -6.524, 21.851], [-4.192, -8.472, 21.851], [-10.939, -2.629, 21.851], [-4.473, -4.576, 21.851], [-4.051, -10.42, 23.901], [-4.332, -6.524, 23.901], [-6.3, -8.472, 23.901], [-8.268, -10.42, 23.901], [-4.614, -2.629, 23.901], [-6.582, -4.576, 23.901], [-8.55, -6.524, 23.901], [-10.518, -8.472, 23.901], [-8.831, -2.629, 23.901], [-10.799, -4.576, 23.901]]}, "structure_relaxed_by_DFT": {"cell_angstrom": [[-8.434, 0.0, 0.0], [2.811, -9.739, 0.0], [0.0, 0.0, 29.401]], "elements": ["Pt", "Pt", "Pt", "Pt", "Pt", "Pt", "Pt", "Pt", "Pt", "Pt", "Pt", "Pt", "O", "O", "O", "O", "O", "O", "O", "O", "O", "O", "O", "O", "Co", "Co", "Co", "Co", "Co", "Co", "Co", "Co", "Co", "Co", "Co", "Co", "O", "O", "O", "O", "O", "O", "O", "O", "O", "O", "O", "O", "Pt", "Pt", "Pt", "Pt", "Pt", "Pt", "Pt", "Pt", "Pt", "Pt", "Pt", "Pt", "O", "O", "O", "O", "O", "O", "O", "O", "O", "O", "O", "O", "Co", "Co", "Co", "Co", "Co", "Co", "Co", "Co", "Co", "Co", "Co", "Co", "O", "O", "O", "O", "O", "O", "O", "O", "O", "O", "O", "O", "Au", "Au", "Au", "Au", "Au", "Au", "Au", "Au", "Au", "Au", "Au", "Au", "Au", "Au", "Au", "Au", "Au", "Au", "Au", "Au", "Au", "Au", "Au", "Au", "Au", "Au", "Au", "Au", "Au", "Au", "Au", "Au", "Au", "Au", "Au", "Au", "Au", "Au", "Au", "Au"], "positions_angstrom": [[-2.809, -6.499, 5.5], [-4.215, -4.064, 5.5], [-5.621, -1.63, 5.5], [0.002, -6.499, 5.5], [-1.404, -4.064, 5.5], [-2.809, -1.63, 5.5], [-1.404, -8.934, 5.5], [-5.621, -6.499, 5.5], [-7.026, -4.064, 5.5], [0.002, -1.63, 5.5], [1.408, -8.934, 5.5], [-4.215, -8.934, 5.5], [-2.811, -6.492, 7.541], [-4.216, -4.057, 7.541], [-5.622, -1.623, 7.541], [0.001, -6.492, 7.541], [-1.405, -4.057, 7.541], [-2.811, -1.623, 7.541], [-1.405, -8.927, 7.541], [-5.622, -6.492, 7.541], [-7.028, -4.057, 7.541], [0.001, -1.623, 7.541], [1.406, -8.927, 7.541], [-4.216, -8.927, 7.541], [-4.216, -7.304, 8.509], [-5.622, -4.869, 8.509], [-7.028, -2.434, 8.509], [-1.405, -7.304, 8.509], [-2.811, -4.869, 8.509], [-4.216, -2.434, 8.509], [-2.811, -9.738, 8.509], [1.406, -7.304, 8.509], [0.001, -4.869, 8.509], [-1.405, -2.434, 8.509], [0.001, -9.738, 8.509], [-5.622, -9.738, 8.509], [-4.217, -5.681, 9.483], [-5.623, -3.246, 9.483], [-7.028, -0.812, 9.483], [-1.406, -5.681, 9.483], [-2.811, -3.246, 9.483], [-4.217, -0.812, 9.483], [-2.811, -8.116, 9.483], [1.406, -5.681, 9.483], [0.0, -3.246, 9.483], [-1.406, -0.812, 9.483], [0.0, -8.116, 9.483], [-5.623, -8.116, 9.483], [-4.215, -5.685, 11.483], [-5.623, -3.246, 11.482], [-7.032, -0.814, 11.487], [-1.405, -5.68, 11.484], [-2.81, -3.242, 11.481], [-4.215, -0.806, 11.483], [-2.814, -8.12, 11.486], [1.409, -5.678, 11.486], [0.002, -3.245, 11.486], [-1.403, -0.806, 11.486], [0.003, -8.107, 11.487], [-5.619, -8.117, 11.488], [-4.214, -5.687, 13.466], [-5.621, -3.246, 13.465], [-7.034, -0.819, 13.476], [-1.406, -5.68, 13.469], [-2.809, -3.234, 13.463], [-4.214, -0.798, 13.467], [-2.818, -8.125, 13.474], [1.414, -5.677, 13.475], [0.003, -3.246, 13.474], [-1.403, -0.801, 13.475], [0.005, -8.098, 13.476], [-5.616, -8.122, 13.478], [-2.813, -6.493, 14.443], [-4.208, -4.054, 14.432], [-5.61, -1.623, 14.438], [0.001, -6.482, 14.456], [-1.418, -4.055, 14.442], [-2.816, -1.612, 14.444], [-1.403, -8.918, 14.449], [-5.611, -6.495, 14.449], [-7.017, -4.056, 14.449], [-0.008, -1.626, 14.453], [1.405, -8.92, 14.455], [-4.214, -8.937, 14.456], [-4.213, -7.326, 15.413], [-5.596, -4.867, 15.406], [-7.013, -2.44, 15.398], [-1.408, -7.286, 15.414], [-2.816, -4.871, 15.397], [-4.205, -2.427, 15.396], [-2.78, -9.755, 15.412], [1.414, -7.278, 15.416], [-0.007, -4.854, 15.401], [-1.44, -2.442, 15.41], [-0.001, -9.702, 15.414], [-5.646, -9.759, 15.418], [-6.124, -10.355, 17.592], [-6.5, -6.598, 17.599], [-8.433, -8.572, 17.606], [-10.457, -10.412, 17.572], [-6.757, -2.627, 17.576], [-8.666, -4.603, 17.577], [-10.594, -6.546, 17.583], [-4.19, -8.376, 17.605], [-10.921, -2.609, 17.529], [-4.503, -4.618, 17.531], [-4.061, -10.42, 19.646], [-4.349, -6.493, 19.648], [-6.306, -8.481, 19.683], [-8.264, -10.466, 19.64], [-4.61, -2.643, 19.578], [-6.584, -4.577, 19.623], [-8.554, -6.539, 19.655], [-10.525, -8.482, 19.658], [-8.839, -2.642, 19.619], [-10.816, -4.573, 19.584], [-6.164, -10.427, 21.74], [-6.445, -6.531, 21.74], [-8.413, -8.479, 21.74], [-10.381, -10.427, 21.74], [-6.726, -2.636, 21.74], [-8.694, -4.584, 21.74], [-10.662, -6.531, 21.74], [-4.196, -8.479, 21.74], [-10.943, -2.636, 21.74], [-4.477, -4.584, 21.74], [-4.055, -10.427, 23.79], [-4.336, -6.531, 23.79], [-6.304, -8.479, 23.79], [-8.272, -10.427, 23.79], [-4.617, -2.636, 23.79], [-6.585, -4.584, 23.79], [-8.553, -6.531, 23.79], [-10.521, -8.479, 23.79], [-8.834, -2.636, 23.79], [-10.802, -4.584, 23.79]]}, "notes_on_the_results": {"known_limit": "There is no Hubbard U, and no spin unless the metal is a magnet, so the oxide's metal ions at the cut face may be poorly described. "}, "run_times": ["search of a film's placings with PET-MAD (136 atoms): 63 s on 16 vCPUs (AMD EPYC).", "r²SCAN+rVV10 relaxation of a slab, 5 runs (40 to 136 atoms): 74 to 637 s each on 16 vCPUs (AMD EPYC, Intel Xeon)."]}